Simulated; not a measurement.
{"formula": "LiAgPdCl6", "space_group": "P4_2nm", "property": "orbital make-up of the electronic states", "method": {"name": "r²SCAN, with Löwdin's projections of the states", "program": "our DFT code", "known_error": "In our tests on 61 crystals, our DFT code and VASP agreed within 0.05 eV on a centre and 1 point on a share nine times in ten, but another choice of orbitals often changes a share by 10 to 60% of itself, and typically moves a centre by 0.1 eV, or by 0.3 for an early metal's d and 0.7 for a metal's p."}, "notes": ["Our DFT code projects the states on free atoms' orbitals, made orthogonal by Löwdin's method, and our own script averages over energy, so counts and shares are approximate.", "A shell's centre is the mean energy of the middle 80% of its filled states, over all its element's atoms, and its marks are the means around their 10% and 90% points. Its count includes its share of the bonds, so a formally empty shell has one too.", "Energies are from the valence-band top, and states are counted down to −12 eV, or −17 for Cl 3p. A shell may have gaps between its marks, so its centre is a mean and needn't be a level. Weight in a distant band can pull a mark far out, and the centre too.", "The shares of the highest filled and the lowest empty state are means over any states that are degenerate with them. Those within 0.3 eV can differ, since a flatter band nearby can outweigh that state.", "The rest of the states lies in shells that aren't named, such as most elements' outer s, or in no orbital, as between the atoms. Most metals' empty p shells aren't projected on, so their neighbours' counts and shares take in part of that weight.", "The remaining notes are on the crystal's structure and ground state.", "r²SCAN puts Cu's and Ag's filled d levels too high, so such a compound's gap is typically 1 to 2 eV too narrow, and can close."], "values": {"filled_shells": {"Ag 4d": {"electrons_per_atom": 9.7, "centre_eV": -2.35, "lower_mark_eV": -3.9, "upper_mark_eV": -0.5}, "Pd 4d": {"electrons_per_atom": 8.3, "centre_eV": -3.78, "lower_mark_eV": -5.3, "upper_mark_eV": -1.2}, "Cl 3p": {"electrons_per_atom": 5.4, "centre_eV": -2.4, "lower_mark_eV": -4.8, "upper_mark_eV": -0.7}}, "shares_within_0.3_eV_of_the_valence_band_top_percent": {"Cl 3p": 61, "Ag 4d": 33, "Pd 4d": 4, "the rest": 2}, "shares_within_0.3_eV_of_the_conduction_band_bottom_percent": {"Cl 3p": 53, "Pd 4d": 35, "Ag 4d": 4, "the rest": 8}, "shares_of_the_highest_filled_state_percent": {"Cl 3p": 62, "Ag 4d": 35, "Pd 4d": 2, "the rest": 2}, "shares_of_the_lowest_empty_state_percent": {"Cl 3p": 49, "Pd 4d": 38, "Ag 4d": 2, "the rest": 11}}, "structure": {"cell": {"a": 5.992, "c": 11.166}, "sites": [["Li", "2a", 0, 0, 0], ["Ag", "2a", 0, 0, 0.3263], ["Pd", "2a", 0, 0, 0.6691], ["Cl", "4c", 0.1865, 0.1865, 0.8238], ["Cl", "4c", 0.1905, 0.1905, 0.5153], ["Cl", "4c", 0.2199, 0.2199, 0.1685]], "relaxed_in": "r²SCAN", "starting_structure": "a calculated one from the Alexandria database"}, "ground_state": {"method": "r²SCAN", "program": "our DFT code", "energy_above_hull_meV_per_atom": 37, "magnetic_order": "none"}, "run_times": {"this_property": ["Our DFT code, r²SCAN single point with density of states (18 atoms, 75 k-points, 500-point k-mesh for the density of states): 19 s on 16 vCPUs (AMD EPYC)."]}}